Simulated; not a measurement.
{"formula": "CaRh6Se8", "space_group": "R-3", "property": "optical response and colour of a metal", "method": {"name": "r²SCAN", "program": "dft", "known_error": "In our tests on 21 metals, its reflectance near 633 nm missed the measured one by 4 percentage points in the median, but by 19 to 28 in copper, TiN and AuAl₂, and in an earlier test by 38 in VN."}, "notes": ["The spectrum is that of independent particles, without local fields or spin–orbit coupling. The free electrons' damping isn't calculated, but taken as 0.1 eV. The transitions between bands are smeared by 0.1 eV, and their lifetimes, which would smooth peaks and dips, are left out.", "A reflectance is a flat surface's at normal incidence, and the colour is that of its mirror reflection in daylight. They and ε are means over polarisations. The film is free-standing and has that mean ε, and the sunlight is AM1.5G. The sphere is far smaller than the wavelength, and a value for a range is a mean over photon energy.", "The lowest plasmon is taken as the first energy at which ε₁ rises through zero with an ε₂ under 2, or under 5 if that zero is sharp. The strongest peak of energy loss can lie far higher. Over 8 eV ε₁ often grazes zero, so the plasmon can be many eV wide, and another zero could have counted. Its energy hasn't been tested against measurement."], "values": {"unscreened_plasma_energy_of_free_electrons_eV": 1.73, "least_unscreened_plasma_energy_over_polarisations_eV": 1.53, "polarisation_of_plasmon_and_onset": "across c", "lowest_plasmon_eV": 19.71, "interband_onset_eV": null, "reflectance_percent": {"450 nm": 44, "550 nm": 47, "633 nm": 50, "650 nm": 50}, "permittivity_at_633_nm": {"ε1": 2.6, "ε2": 18}, "interband_ε2": {"0.5 eV": 23, "0.75 eV": 28, "1 eV": 18, "1.25 eV": 23, "1.5 eV": 19, "2 eV": 17, "3 eV": 11, "5 eV": 5.6}, "colour_CIELAB": {"L*": 74, "a*": 1, "b*": 3, "C*": 3}, "sunlight_absorbed_by_an_opaque_piece_percent": 51, "daylight_through_a_10_nm_film_percent": 29, "width_of_hyperbolic_range_eV": 0.0, "absorption_of_a_small_sphere_in_water_um2_per_um3": {"400 to 700 nm": 17, "700 to 1350 nm": 5.3}, "mean_interband_ε2_from_800_to_2500_nm": 23}, "structure": {"cell": {"a": 9.427, "c": 11.563}, "sites": [["Ca", "3a", 0, 0, 0], ["Rh", "18f", 0.0211, 0.1996, 0.3871], ["Se", "6c", 0, 0, 0.2462], ["Se", "18f", 0.0059, 0.3885, 0.2477]], "relaxed_in": "r²SCAN", "starting_structure": "a calculated one from the Alexandria database"}, "ground_state": {"method": "r²SCAN", "program": "dft", "energy_above_hull_meV_per_atom": 112, "magnetic_order": "none"}, "notes_on_the_results": {"notes": ["The free electrons' plasma energy is 1.73 eV (1.8 across c and 1.5 along c). The plasmon is given for light polarised across c, where the crystal conducts best. That polarisation's ε₁ first rises through zero at 0.45 eV, but with an ε₂ of 25 that is too damped to count as a plasmon. The lowest zero that is sharp, or has little loss, is the plasmon at 19.71 eV.", "Up to 8 eV, the mean ε₂ of the transitions between bands has a local peak of 7.1 at 6.1 eV. For light polarised across c, the ε₂ of the transitions between bands is already over 1 at 0.3 eV, the lowest energy that is looked at, so no onset is given. A clear window, in which it stays under 1 just above the plasmon, is looked for only where the plasmon lies under 5 eV.", "At 633 nm, depending on the polarisation, it reflects 47% across c and 55% along c, a contrast of 8 points.", "Between 0.5 and 5 eV, a small sphere of it in water absorbs with its most prominent peak at 4.56 eV, where its cross-section for each volume is 55 μm² per μm³ and ε is 0.41 + 4.8i for the polarisation that absorbs most. The sphere's plasmon needs ε₁ near −3.5 and a small ε₂.", "From 3.30 eV to 4.18 eV, ε₁ is negative for one polarisation and positive for another, and that is the widest of several such stretches. But to count as hyperbolic it has to be larger in size than ε₂ in both, and no such range is 0.05 eV wide. Within that stretch it comes nearest at 3.88 eV, where ε is 1.3 + 7.3i across c and −1.4 + 6.9i along c."]}, "run_times": {"this_property": ["r²SCAN single point with independent-particle optics (15 atoms, 250 k-points, 242 bands, k·p interpolation between the k-points): 1.9 min on 16 vCPUs (Intel Xeon)."]}}